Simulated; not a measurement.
{"formula": "Ba2Cu2GaF12", "space_group": "P-1", "property": "electric field gradients and quadrupole couplings", "method": {"name": "r²SCAN", "program": "dft", "known_error": "In our tests on 74 crystals, none a known magnet or with a U, 83 quadrupole couplings lay typically 10% from the measured ones, but small ones can be far off, and in four salts with nearly degenerate d orbitals Fe's Mössbauer splittings were mostly 1.6 to 3 times too large."}, "notes": ["The gradients are for atoms at rest. Vzz is the tensor's principal value of largest size. A coupling is the size of eQVzz/h, for the isotope's tabulated quadrupole moment Q (Stone, IAEA, INDC(NDS)-0833, 2021). A site's number counts its element's sites in the structure's order.", "The gradients are those of the magnetic state, whose order, uneven filling of the orbitals or slight distortion can give a site a gradient or an asymmetry that the structure's symmetry forbids. Where it makes a site's atoms differ, the largest is given. An NQR line leaves out the hyperfine field of that order, which would split it.", "The remaining notes are on the crystal's structure and ground state.", "r²SCAN can choose the wrong magnetic order, or give one to a crystal that really has none."], "caution": "The crystal's structure or ground state is in some doubt; see the notes after the results.", "values": {"sites": {"Ba": {"Vzz_1e21_V_per_m2": 1.91, "asymmetry": 0.72, "isotope": "137Ba", "quadrupole_coupling_size_MHz": 10.9, "highest_NQR_line_MHz": 5.91}, "Cu": {"Vzz_1e21_V_per_m2": 7.56, "asymmetry": 0.18, "Vzz_axis": "towards a neighbouring F", "isotope": "63Cu", "quadrupole_coupling_size_MHz": 40.2, "highest_NQR_line_MHz": 20.2}, "Ga": {"Vzz_1e21_V_per_m2": -5.44, "asymmetry": 0.15, "isotope": "69Ga", "quadrupole_coupling_size_MHz": 22.5, "highest_NQR_line_MHz": 11.3}, "F1": {"Vzz_1e21_V_per_m2": 10.2, "asymmetry": 0.26}, "F2": {"Vzz_1e21_V_per_m2": 9.65, "asymmetry": 0.47}, "F3": {"Vzz_1e21_V_per_m2": 9.91, "asymmetry": 0.47}, "F4": {"Vzz_1e21_V_per_m2": 10.9, "asymmetry": 0.11}, "F5": {"Vzz_1e21_V_per_m2": 10.6, "asymmetry": 0.65}, "F6": {"Vzz_1e21_V_per_m2": 12.1, "asymmetry": 0.22}}}, "structure": {"cell": {"a": 5.27, "b": 6.861, "c": 7.363, "alpha": 64.51, "beta": 70.33, "gamma": 73.81}, "sites": [["Ba", "2i", 0.2064, 0.2944, 0.2664], ["Cu", "2i", 0.4441, 0.7251, 0.3316], ["Ga", "1a", 0, 0, 0], ["F", "2i", 0.0422, 0.7208, 1.0042], ["F", "2i", 0.0947, 0.8893, 0.2606], ["F", "2i", 0.2556, 0.4681, 0.5407], ["F", "2i", 0.3271, 0.847, 0.5347], ["F", "2i", 0.3734, 1.0173, 0.8513], ["F", "2i", 0.4696, 0.4041, 0.8611]], "relaxed_in": "r²SCAN", "starting_structure": "a guess, made by putting other elements into another crystal's structure, and relaxing or resizing it with learned potentials"}, "ground_state": {"method": "r²SCAN", "program": "dft", "energy_above_hull_meV_per_atom": 0, "magnetic_order": "antiferromagnetic", "kind_of_order_is_decided_in_this_method": false}, "notes_on_the_results": {"notes": ["By Löwdin's projections, Cu's d orbitals hold 8.96 electrons, and dxy + dx²−y² − (dxz + dyz)/2 − dz² is +0.32, with z along the axis of Vzz. These counts move charge from anions to cations, so they compare only between sites with like neighbours, and to about 0.03 electron. A positive imbalance makes Vzz more positive, but uneven p orbitals, which aren't counted, often outweigh it.", "The remaining notes are on the crystal's structure and ground state.", "The magnetic order is undecided, since the lowest states are too close to rank with confidence.", "Without a U, the gap in r²SCAN of a compound with moments on an open d shell can be several times too narrow."]}, "run_times": {"this_property": ["r²SCAN single point with electric field gradients (34 atoms, 105 k-points, spin-polarised): 77 s on 16 vCPUs (AMD EPYC).", "r²SCAN single point (34 atoms, 105 k-points, spin-polarised): 1.8 min on 16 vCPUs (AMD EPYC).", "Together these used 49 vCPU-minutes."]}}